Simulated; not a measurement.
{"formula": "La2Ir7", "space_group": "P6_3/mmc", "property": "Mössbauer parameters", "of": {"nucleus": "193Ir"}, "method": {"name": "r²SCAN", "program": "dft", "known_error": "These runs use's own PAW data, which differ from the ground state's."}, "notes": ["Spin–orbit coupling is left out, which can move the gradients at and beside Ir. In our tests it moved some heavy elements' by next to nothing, and Bi's in Bi₂Se₃ by over half.", "Where the asymmetry is near 1, the signs and Vzz's axis say little."], "structure": {"cell": {"a": 5.37, "c": 26.354}, "sites": [["La", "4f", "1/3", "2/3", 0.0288], ["La", "4f", "1/3", "2/3", 0.1744], ["Ir", "2a", 0, 0, 0], ["Ir", "4e", 0, 0, 0.1684], ["Ir", "4f", "1/3", "2/3", 0.6665], ["Ir", "6h", 0.8321, 0.6642, 0.25], ["Ir", "12k", 0.165, 0.33, 0.5873]], "relaxed_in": "r²SCAN", "starting_structure": "a calculated one from the Materials Project"}, "values": {"sites": {"Ir1": {"isomer_shift_mm_per_s": 1.0, "quadrupole_splitting_mm_per_s": -3.12, "Vzz_1e21_V_per_m2": -20.2, "asymmetry": 0, "Vzz_axis": "along c"}, "Ir2": {"isomer_shift_mm_per_s": 0.53, "quadrupole_splitting_mm_per_s": -2.45, "Vzz_1e21_V_per_m2": -15.9, "asymmetry": 0, "Vzz_axis": "along c"}, "Ir3": {"isomer_shift_mm_per_s": 0.67, "quadrupole_splitting_mm_per_s": -3.24, "Vzz_1e21_V_per_m2": -21.0, "asymmetry": 0, "Vzz_axis": "along c"}, "Ir4": {"isomer_shift_mm_per_s": 0.96, "quadrupole_splitting_mm_per_s": -2.71, "Vzz_1e21_V_per_m2": -15.6, "asymmetry": 0.91, "Vzz_axis": "at right angles to c"}, "Ir5": {"isomer_shift_mm_per_s": 1.11, "quadrupole_splitting_mm_per_s": -2.84, "Vzz_1e21_V_per_m2": -17.9, "asymmetry": 0.4, "Vzz_axis": "at 36° to its shortest bond (to Ir)"}}, "mean_isomer_shift_mm_per_s": 0.92}, "ground_state": {"method": "r²SCAN", "program": "dft", "energy_above_hull_meV_per_atom": 19, "magnetic_order": "none"}, "notes_on_the_results": {"notes": ["The parameters are for atoms at rest. Velocities are for the γ ray of 73 keV. The splitting has the sign of eQVzz, for the ground level's tabulated quadrupole moment Q of +751 mb (Stone, IAEA, INDC(NDS)-0833, 2021). A site's number counts its element's sites in the structure's order.", "By Löwdin's projections in the DFT code, Ir1's d orbitals hold 7.96 electrons, and dxy + dx²−y² − (dxz + dyz)/2 − dz² is +0.26, with z along the axis of Vzz; Ir3's d orbitals hold 7.95 electrons, and dxy + dx²−y² − (dxz + dyz)/2 − dz² is +0.32, with z along the axis of Vzz; Ir5's d orbitals hold 7.91 electrons, and dxy + dx²−y² − (dxz + dyz)/2 − dz² is +0.23, with z along the axis of Vzz. These counts move charge from anions to cations, so they compare only between sites with like neighbours, and to about 0.03 electron. A positive imbalance makes Vzz more positive, but uneven p orbitals, which aren't counted, often outweigh it.", "The isomer shift is against Ir metal, from the density at the nucleus by a straight line that is fitted to the measured shifts of 7 sites. So few sites make the known error itself unsure, and five of them are complex ions, which we calculated in salts of our own choice."]}, "run_times": {"this_property": ["r²SCAN single point with electric field gradients (36 atoms, 200 k-points): 4.8 min on 4 vCPUs (Intel Xeon).", "r²SCAN single point with electric field gradients on a coarser k-mesh as a check (36 atoms, 128 k-points): 3.9 min on 4 vCPUs (Intel Xeon).", "r²SCAN single point (36 atoms, 162 k-points): 50 s on 16 vCPUs (AMD EPYC).", "Together these used 48 vCPU-minutes."]}}